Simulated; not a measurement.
{"formula": "Nb2GaN", "space_group": "P6_3/mmc", "property": "Bader charges", "method": {"name": "r²SCAN, with Bader's analysis of the density", "program": "our DFT code", "known_error": "In our tests on over 100 crystals, our DFT code's and VASP's mean charges of an element differed by 0.01 e in the median, and by about 0.3 e at most, in perchlorates, where our DFT code's match a calculation with all the electrons."}, "notes": ["A Bader charge is not an oxidation state: in a salt it's usually smaller, and in an alloy it also counts how the atoms share the space.", "Our own script averages the atoms' charges, and gives any maximum of the density on a bond between two like atoms of a non-metal or metalloid to those atoms.", "Electrons between the atoms, as in an electride, count as an atom's unless the density has a maximum there."], "structure": {"cell": {"a": 2.984, "c": 14.337}, "sites": [["Nb", "4f", "1/3", "2/3", 0.5953], ["Ga", "2c", "1/3", "2/3", 0.25], ["N", "2a", 0, 0, 0]], "relaxed_in": "r²SCAN", "starting_structure": "a calculated one from the Open Quantum Materials Database"}, "values": {"mean_charges_e": {"Nb": 1.1, "Ga": -0.53, "N": -1.68}, "mean_basin_volumes_Å3": {"Nb": 14.0, "Ga": 17.3, "N": 10.0}}, "ground_state": {"method": "r²SCAN", "program": "our DFT code", "energy_above_hull_meV_per_atom": 82, "magnetic_order": "none"}, "run_times": {"this_property": ["Our DFT code, r²SCAN single point with Bader charges (8 atoms, 1,156 k-points): 18 s on 4 vCPUs (AMD EPYC)."]}}